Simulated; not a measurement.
{"material": "amorphous SiO₂/largely crystalline HfO₂ with an oxide layer of 75% V and 25% Ca", "family": "dipole layers between amorphous silica and largely crystalline hafnia", "design": {"dopant": "Ca", "codopant": "V", "share": 75}, "added_cations_1e14_per_cm2": {"Ca": 1.81, "V": 5.44}, "method": "Learned potentials made this structure. NEP89 quenched the two films, and PET-MAD relaxed them, and then, with every mass set to 25 u, melted the middle of the stack at 5000 K, held it at 3200 K for 4.5 ps, cooled it to 1400 K in 9 ps and then to 100 K, and relaxed it. r²SCAN at 500 eV (PAW, Γ point, dipole correction) then relaxed it for up to 12 steps, towards 0.12 eV/Å. Atoms tagged 0 stayed where the potentials put them, and those tagged 2 moved as one body. The undoped stacks' and crystalline oxides' values were calculated beforehand in the DFT code, with the same PAW files. A threshold shift is the vacuum step of a blank, which is the same stack with a layer of HfO₂, less this stack's.", "check_against_measurements": "This method missed its check: for six elements, differences between mean shifts were 0.32 V off, where 0.25 was allowed and predicting no change gives 0.44. That supports a large change's direction, and not its size. The other quantities are unchecked. No measured shift was compared for Ca. No measured shift was compared for V.", "limits": "There is no silicon channel, gate metal or fixed charge, and the layer was put at the interface by hand. The potentials have no explicit long-range electrostatics. PET-MAD's energies favour large dipoles more than r²SCAN's do, so it probably exaggerates differences between layers. The slab's free faces can set its gap. The melt's height is fixed by an assumed volume for each oxide, which the added thickness mostly repeats.", "note": "This is one small glass. Its step scatters from glass to glass by 0.6 to 1.2 V, depending on the layer, so only the mean of many is a prediction. A state's shares are as the DFT code divides it among the atoms, and another division would give other shares.", "zero_of_the_shifts": "The blank only adds HfO₂ to HfO₂, which should shift nothing, yet its vacuum step lies 0.26 ± 0.05 V from that of the stack with no layer, for an unknown cause. So the zero of these shifts is unsure by about that much, and those from the blank were mostly more negative than the measured ones.", "threshold_shift_of_all_cells_V": {"mean": -0.392, "standard_error": 0.072, "cells": 125, "mean_from_the_stack_with_no_layer": -0.116}, "r2SCAN": {"vacuum_step_hafnia_less_silica_eV": -1.682, "slab_gap_eV": 2.971, "highest_filled_state_shares": {"O": 0.95, "Si": 0.0, "Hf": 0.05, "Ca": 0.0, "V": 0.0}, "lowest_empty_state_shares": {"O": 0.27, "Si": 0.0, "Hf": 0.02, "Ca": 0.0, "V": 0.7}, "threshold_shift_V": 0.254, "largest_force_left_eV_per_angstrom": 0.115, "dopants": {"Ca": {"effective_coordination_number": 5.04, "oxygen_bond_angstrom": 2.311, "share_of_its_oxygens_on_Si": 0.0, "share_of_its_oxygens_on_Hf": 0.73}, "V": {"effective_coordination_number": 3.64, "oxygen_bond_angstrom": 1.705, "share_of_its_oxygens_on_Si": 0.17, "share_of_its_oxygens_on_Hf": 0.61}}, "Si_O_Si_bridges": 45, "oxygens_on_one_Si": 6, "O_O_bonds": 0}, "structure_from_the_learned_potentials": {"cell_angstrom": [10.5, 10.5, 30.0], "elements": "O Si Si Si O O O Si O O O Si Si O Si O Si Si Si O Si O O Si O O O Si Si O O O O O Si O O Si O O Si O O O O Si O O Si O O O O Si O Si O O O Si Si O O Si O O O O O O O O O O O O O O O Hf O O O Hf O O O Hf O O Hf O Hf O O O O Hf O O O Hf O O Hf O O Hf Hf Hf O O O Hf O Hf O O O O O Hf Hf Hf Hf O O O Hf Hf O O Hf O O O Hf Hf Hf O Hf O O O Ca Ca V V O O O O O O V O O V O O O O O V O O O O V", "tags": "0011110000011011100100011010011000111010011111001101010011111000110111101221211111121212122121112112222112212112212122121212211112221222112122211111111111111111111111111", "positions_angstrom": [[3.377, 3.662, 6.059], [4.443, 4.417, 7.043], [7.211, 6.689, 9.225], [1.939, 0.196, 13.805], [6.979, 3.793, 15.705], [1.094, 6.706, 11.901], [4.053, 10.207, 8.508], [3.452, 9.07, 7.505], [10.32, 10.194, 5.873], [0.429, 7.787, 7.156], [9.6, 4.135, 7.371], [3.381, 8.858, 11.989], [4.593, 0.089, 9.989], [0.727, 4.237, 5.415], [5.468, 3.209, 12.412], [3.438, 1.012, 10.604], [0.645, 8.093, 11.224], [1.226, 7.245, 8.504], [0.24, 4.218, 8.489], [2.462, 4.94, 13.048], [5.361, 7.169, 6.987], [0.87, 9.965, 8.328], [9.397, 2.346, 5.382], [8.622, 9.22, 10.659], [0.734, 1.234, 10.213], [4.699, 8.564, 6.601], [8.395, 2.182, 10.972], [9.644, 3.925, 5.784], [10.428, 0.563, 9.003], [1.349, 10.107, 17.16], [9.128, 10.298, 9.56], [4.219, 6.012, 6.92], [7.773, 5.666, 8.015], [6.551, 6.678, 5.995], [2.049, 1.679, 11.036], [4.918, 3.504, 10.925], [10.144, 3.763, 9.89], [0.819, 9.331, 6.827], [0.094, 5.211, 14.392], [2.749, 7.837, 8.343], [1.814, 3.294, 6.262], [8.077, 7.937, 9.82], [0.507, 10.08, 14.339], [1.944, 9.061, 11.23], [6.335, 4.51, 12.805], [2.612, 6.101, 11.962], [6.019, 4.172, 6.65], [0.948, 5.666, 8.601], [7.132, 1.134, 11.188], [6.038, 0.848, 9.971], [9.992, 1.498, 7.749], [9.771, 8.755, 11.736], [1.41, 1.772, 5.852], [3.641, 4.052, 10.118], [2.364, 9.515, 6.377], [7.235, 5.285, 6.505], [3.601, 7.309, 12.406], [2.328, 3.223, 10.626], [0.342, 7.814, 9.693], [9.434, 3.425, 11.306], [7.32, 5.529, 12.053], [4.112, 3.984, 8.568], [5.928, 7.349, 8.515], [10.37, 1.303, 6.168], [6.757, 5.904, 10.571], [7.61, 10.118, 11.563], [1.483, 3.366, 7.86], [0.038, 3.195, 12.487], [4.602, 9.314, 11.027], [7.514, 6.779, 13.108], [3.224, 5.568, 10.555], [8.346, 4.826, 5.389], [5.12, 0.711, 14.854], [3.395, 5.353, 22.801], [10.394, 0.102, 22.798], [8.712, 1.479, 20.985], [6.894, 7.88, 22.61], [10.324, 1.697, 18.912], [6.702, 3.956, 18.557], [4.954, 0.368, 19.302], [6.908, 1.269, 19.177], [1.623, 1.504, 20.909], [7.448, 9.228, 18.657], [10.395, 3.879, 24.186], [3.983, 7.172, 18.751], [8.643, 2.585, 24.558], [1.66, 6.286, 17.861], [1.645, 1.215, 23.08], [1.892, 3.375, 15.049], [5.144, 7.837, 24.566], [3.395, 3.877, 24.183], [8.584, 9.29, 20.832], [5.146, 1.214, 23.08], [1.636, 4.074, 20.923], [1.616, 6.914, 20.577], [6.911, 8.825, 15.474], [3.393, 2.626, 22.597], [10.166, 7.972, 20.46], [9.559, 7.414, 18.604], [1.648, 5.025, 24.617], [3.395, 0.099, 22.794], [8.645, 6.471, 23.098], [1.644, 2.585, 24.551], [6.851, 6.713, 18.874], [3.615, 8.068, 20.438], [8.645, 10.282, 24.614], [10.396, 5.355, 22.805], [7.011, 8.025, 20.42], [10.394, 9.134, 24.193], [1.586, 0.561, 19.038], [9.167, 10.226, 16.992], [5.145, 2.584, 24.552], [10.387, 2.63, 22.599], [5.207, 5.565, 19.184], [5.145, 5.024, 24.616], [3.684, 2.319, 15.14], [10.386, 7.882, 22.611], [8.642, 7.838, 24.572], [5.054, 1.544, 20.975], [6.893, 2.628, 22.598], [4.698, 2.687, 16.797], [8.644, 1.218, 23.083], [6.916, 2.832, 20.475], [5.147, 6.466, 23.094], [6.896, 3.877, 24.185], [0.224, 4.508, 18.979], [8.63, 6.713, 20.986], [3.068, 9.75, 19.549], [8.756, 0.24, 19.364], [3.395, 9.133, 24.189], [6.897, 5.353, 22.802], [1.646, 10.28, 24.611], [10.396, 3.003, 20.517], [5.144, 10.28, 24.612], [1.642, 7.838, 24.564], [8.647, 5.026, 24.618], [8.389, 8.218, 17.206], [3.352, 3.022, 20.545], [6.895, 9.132, 24.192], [5.2, 4.034, 20.596], [1.645, 6.468, 23.094], [6.896, 0.1, 22.798], [3.392, 7.878, 22.609], [8.592, 3.933, 20.468], [8.626, 5.307, 18.696], [3.484, 6.853, 16.502], [6.928, 7.127, 14.767], [1.659, 5.439, 19.251], [5.301, 10.409, 17.396], [5.343, 9.257, 20.484], [5.052, 5.329, 17.086], [7.856, 6.536, 16.105], [5.418, 6.625, 14.853], [10.244, 8.141, 16.079], [5.341, 9.855, 15.797], [4.065, 8.835, 15.708], [8.71, 4.787, 11.777], [5.957, 3.852, 16.926], [3.353, 1.721, 18.95], [5.189, 6.731, 20.97], [6.312, 1.827, 12.392], [0.208, 9.725, 19.653], [4.305, 3.047, 13.478], [1.031, 4.119, 13.749], [3.113, 9.673, 13.343], [3.226, 4.602, 19.103], [2.474, 0.838, 15.157], [1.805, 1.284, 12.599], [0.113, 9.753, 16.079]]}, "structure_after_r2SCAN": {"cell_angstrom": [10.5, 10.5, 30.0], "elements": "O Si Si Si O O O Si O O O Si Si O Si O Si Si Si O Si O O Si O O O Si Si O O O O O Si O O Si O O Si O O O O Si O O Si O O O O Si O Si O O O Si Si O O Si O O O O O O O O O O O O O O O Hf O O O Hf O O O Hf O O Hf O Hf O O O O Hf O O O Hf O O Hf O O Hf Hf Hf O O O Hf O Hf O O O O O Hf Hf Hf Hf O O O Hf Hf O O Hf O O O Hf Hf Hf O Hf O O O Ca Ca V V O O O O O O V O O V O O O O O V O O O O V", "tags": "0011110000011011100100011010011000111010011111001101010011111000110111101221211111121212122121112112222112212112212122121212211112221222112122211111111111111111111111111", "positions_angstrom": [[3.377, 3.662, 6.059], [4.443, 4.417, 7.043], [7.211, 6.685, 9.22], [1.981, 0.166, 13.786], [7.134, 3.668, 15.693], [1.098, 6.69, 11.913], [4.053, 10.207, 8.508], [3.452, 9.07, 7.505], [10.32, 10.194, 5.873], [0.429, 7.787, 7.156], [9.6, 4.135, 7.371], [3.409, 8.826, 11.966], [4.609, 0.07, 9.985], [0.727, 4.237, 5.415], [5.486, 3.188, 12.41], [3.462, 0.984, 10.626], [0.656, 8.076, 11.228], [1.226, 7.245, 8.504], [0.24, 4.218, 8.489], [2.484, 4.897, 13.025], [5.361, 7.169, 6.987], [0.87, 9.965, 8.328], [9.397, 2.346, 5.382], [8.633, 9.207, 10.659], [0.749, 1.203, 10.223], [4.699, 8.564, 6.601], [8.412, 2.163, 10.994], [9.644, 3.925, 5.784], [10.428, 0.563, 9.003], [1.462, 9.948, 17.132], [9.133, 10.295, 9.565], [4.219, 6.012, 6.92], [7.773, 5.666, 8.015], [6.551, 6.678, 5.995], [2.068, 1.658, 11.035], [4.909, 3.501, 10.939], [10.166, 3.726, 9.888], [0.819, 9.331, 6.827], [0.161, 5.116, 14.455], [2.749, 7.837, 8.343], [1.814, 3.294, 6.262], [8.085, 7.927, 9.822], [0.556, 10.027, 14.309], [1.964, 9.029, 11.226], [6.387, 4.466, 12.788], [2.612, 6.079, 11.959], [6.019, 4.172, 6.65], [0.948, 5.666, 8.601], [7.15, 1.115, 11.185], [6.057, 0.827, 9.966], [9.992, 1.498, 7.749], [9.787, 8.748, 11.73], [1.41, 1.772, 5.852], [3.642, 4.045, 10.113], [2.364, 9.515, 6.377], [7.235, 5.285, 6.505], [3.609, 7.28, 12.402], [2.342, 3.196, 10.611], [0.347, 7.803, 9.699], [9.468, 3.397, 11.311], [7.353, 5.495, 12.024], [4.112, 3.984, 8.568], [5.928, 7.349, 8.515], [10.37, 1.303, 6.168], [6.763, 5.893, 10.564], [7.624, 10.103, 11.568], [1.483, 3.366, 7.86], [0.07, 3.17, 12.493], [4.625, 9.273, 10.993], [7.568, 6.729, 13.086], [3.209, 5.557, 10.542], [8.346, 4.826, 5.389], [5.169, 0.584, 14.841], [3.521, 5.19, 22.782], [10.519, -0.061, 22.779], [8.83, 1.313, 20.964], [7.019, 7.718, 22.592], [10.448, 1.523, 18.898], [6.826, 3.775, 18.534], [5.073, 0.194, 19.278], [7.024, 1.094, 19.152], [1.744, 1.333, 20.889], [7.585, 9.051, 18.635], [10.52, 3.716, 24.167], [4.101, 6.992, 18.738], [8.768, 2.423, 24.539], [1.788, 6.108, 17.853], [1.77, 1.053, 23.061], [2.009, 3.325, 15.062], [5.269, 7.675, 24.547], [3.521, 3.715, 24.164], [8.715, 9.114, 20.81], [5.272, 1.052, 23.061], [1.764, 3.906, 20.91], [1.742, 6.737, 20.564], [6.977, 8.681, 15.427], [3.518, 2.464, 22.578], [10.296, 7.796, 20.441], [9.679, 7.246, 18.577], [1.774, 4.863, 24.598], [3.52, -0.063, 22.776], [8.77, 6.308, 23.079], [1.769, 2.422, 24.532], [6.981, 6.518, 18.864], [3.749, 7.901, 20.418], [8.77, 10.119, 24.595], [10.521, 5.192, 22.786], [7.146, 7.844, 20.394], [10.519, 8.972, 24.174], [1.706, 0.385, 19.025], [9.283, 10.085, 16.968], [5.27, 2.421, 24.533], [10.512, 2.468, 22.58], [5.336, 5.39, 19.176], [5.27, 4.862, 24.597], [3.782, 2.214, 15.152], [10.511, 7.719, 22.592], [8.767, 7.676, 24.554], [5.176, 1.368, 20.954], [7.019, 2.466, 22.579], [4.867, 2.497, 16.786], [8.769, 1.056, 23.064], [7.041, 2.658, 20.454], [5.272, 6.304, 23.075], [7.021, 3.715, 24.167], [0.355, 4.337, 18.968], [8.761, 6.548, 20.965], [3.181, 9.581, 19.559], [8.877, 0.068, 19.349], [3.52, 8.971, 24.17], [7.022, 5.191, 22.784], [1.771, 10.118, 24.592], [10.519, 2.837, 20.497], [5.269, 10.118, 24.593], [1.767, 7.676, 24.546], [8.772, 4.864, 24.599], [8.538, 8.059, 17.18], [3.473, 2.843, 20.526], [7.02, 8.97, 24.173], [5.324, 3.862, 20.589], [1.77, 6.305, 23.075], [7.021, -0.062, 22.779], [3.518, 7.716, 22.59], [8.714, 3.763, 20.417], [8.765, 5.112, 18.605], [3.604, 6.691, 16.491], [7.01, 6.988, 14.763], [1.794, 5.261, 19.242], [5.385, 10.161, 17.374], [5.475, 9.076, 20.435], [5.16, 5.15, 17.075], [7.962, 6.403, 16.089], [5.513, 6.45, 14.859], [10.349, 8.014, 16.017], [5.403, 9.698, 15.744], [4.133, 8.674, 15.61], [8.748, 4.772, 11.743], [6.096, 3.692, 16.904], [3.473, 1.546, 18.923], [5.318, 6.56, 20.952], [6.308, 1.795, 12.377], [0.338, 9.548, 19.644], [4.362, 3.025, 13.519], [1.096, 4.043, 13.778], [3.167, 9.671, 13.306], [3.35, 4.415, 19.079], [2.522, 0.777, 15.154], [1.831, 1.282, 12.608], [0.22, 9.633, 16.049]]}, "run_times": ["melt and quench of 2 cells with the learned potential PET-MAD, 64 runs (169 atoms): 3,159 to 12,857 s each on 4 vCPUs (AMD EPYC, Intel Xeon).", "r²SCAN relaxation, 128 runs (169 atoms): 112 to 1,063 s each on 16 vCPUs (AMD EPYC, Intel Xeon).", "HSE06 single point, 4 runs (169 atoms): 953 to 1,256 s each on 16 vCPUs (AMD EPYC, Intel Xeon)."]}